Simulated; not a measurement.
{"formula": "La7SiBi2N2", "space_group": "I4/mmm", "property": "orbital make-up of the electronic states", "method": {"name": "r²SCAN+rVV10, with Löwdin's projections of the states", "program": "our DFT code", "known_error": "In our tests on 61 crystals, our DFT code and VASP agreed within 0.05 eV on a centre and 1 point on a share nine times in ten, but another choice of orbitals often changes a share by 10 to 60% of itself, and typically moves a centre by 0.1 eV, or by 0.3 for an early metal's d and 0.7 for a metal's p."}, "notes": ["Our DFT code projects the states on free atoms' orbitals, made orthogonal by Löwdin's method, and our own script averages over energy, so counts and shares are approximate.", "A shell's centre is the mean energy of the middle 80% of its filled states, over all its element's atoms, and its marks are the means around their 10% and 90% points. Its count includes its share of the bonds, so a formally empty shell has one too.", "What a shell has below the lowest energy that is counted, as in the 2s bands of N, O and F, is left out, so its count can be short.", "Energies are from the Fermi level, and states are counted down to −12 eV, or −17 for Bi 6s. A shell may have gaps between its marks, so its centre is a mean and needn't be a level. Weight in a distant band can pull a mark far out, and the centre too.", "Densities of states are of both spins, and are converged to about 5%, except beside narrow peaks and in dips. Those at the Fermi level are averaged over about 0.1 eV, so beside a steep edge they take in its tail.", "The rest of the states lies in shells that aren't named, such as most elements' outer s, or in no orbital, as between the atoms. Most metals' empty p shells aren't projected on, so their neighbours' counts and shares take in part of that weight.", "The d shell of La is wide enough to take in part of the neighbours' states, so its weight in the filled states and at the Fermi level can be too high.", "The f shell of La is empty in the free atom, so its count is mixed in from other states, and its weight in the filled states and at the Fermi level depends much on the projection.", "These states are calculated without spin–orbit coupling, which would split Bi 6p."], "values": {"filled_shells": {"La 5d": {"electrons_per_atom": 1.9, "centre_eV": -2.16, "lower_mark_eV": -5.0, "upper_mark_eV": -0.2}, "La 4f": {"electrons_per_atom": 0.2, "centre_eV": -2.02, "lower_mark_eV": -3.9, "upper_mark_eV": -0.2}, "Si 3p": {"electrons_per_atom": 2.9, "centre_eV": -1.92, "lower_mark_eV": -2.8, "upper_mark_eV": -1.4}, "Bi 6s": {"electrons_per_atom": 1.6, "centre_eV": -10.98, "lower_mark_eV": -11.1, "upper_mark_eV": -10.9}, "Bi 6p": {"electrons_per_atom": 3.8, "centre_eV": -2.53, "lower_mark_eV": -3.4, "upper_mark_eV": -1.7}, "N 2p": {"electrons_per_atom": 3.8, "centre_eV": -3.44, "lower_mark_eV": -4.4, "upper_mark_eV": -2.4}}, "states_at_the_fermi_level_per_eV_per_atom": 0.75, "mean_states_per_eV_per_atom_in_ranges_from_the_fermi_level": {"−1.5 to 0 eV": 0.32, "−0.3 to 0 eV": 0.59, "0 to 0.3 eV": 0.77, "0 to 1.5 eV": 1.12}, "shares_at_the_fermi_level_percent": {"La 5d": 79, "La 4f": 10, "Bi 6p": 3, "Si 3p": 2, "N 2p": 1, "the rest": 5}, "states_at_the_fermi_level_per_eV_per_atom_of_its_element": {"La 5d": 1.01, "La 4f": 0.13, "Si 3p": 0.22, "Bi 6s": 0.006, "Bi 6p": 0.12, "N 2p": 0.063}}, "structure": {"cell": {"a": 4.989, "c": 26.709}, "sites": [["La", "2a", 0, 0, 0], ["La", "4e", 0, 0, 0.1906], ["La", "8g", 0, 0.5, 0.0863], ["Si", "2b", 0, 0, 0.5], ["Bi", "4e", 0, 0, 0.3188], ["N", "4e", 0, 0, 0.1001]], "relaxed_in": "r²SCAN+rVV10", "starting_structure": "a calculated one from the Alexandria database"}, "ground_state": {"method": "r²SCAN+rVV10", "program": "our DFT code", "energy_above_hull_meV_per_atom": 30, "magnetic_order": "none"}, "notes_on_the_results": {"notes": ["Within 1.5 eV of the Fermi level the density of states, per eV and atom and averaged over about 0.1 eV, is highest (2.72) at the upper end of that range. Within 1.5 eV of the Fermi level it is lowest (0.018) at −1.10 eV."]}, "run_times": {"this_property": ["Our DFT code, r²SCAN+rVV10 single point with density of states (12 atoms, 7×7×7 k-mesh, 14×14×14 k-mesh for the density of states): 62 s on 16 vCPUs (AMD EPYC)."]}}